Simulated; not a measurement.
{"property": "binding of a point defect to a dislocation", "host": "Ge", "host_structure": "diamond-cubic", "dislocation": "30° Shockley partial", "burgers_vector": "1/6⟨112⟩, 2.32 Å long", "line": "⟨110⟩", "glide_plane": "{111}", "form": "glide set, with its core atoms paired along the line", "defect": "interstitial F", "series": ["Interstitials at the 30° Shockley partial in Ge, by defect", "Interstitial F at the dislocations of Ge, by dislocation", "Interstitial F at the 30° Shockley partial in diamond-cubic elements, by host"], "definition": "The defect's energy in the perfect crystal less that at its best place found at the core, each over the same cell without it, so that a positive value means attraction. The defect is defined by the atoms added and removed, and may take any shape. The main value has the Fermi level at the middle of each method's own gap, and on each side the charge that HSE06 makes stable there, among those found. The cores' own bands keep their filling.", "cell": "A periodic cell of 576 atoms, 16.1 Å long along the line, has two straight dislocations of opposite sign, joined by a ribbon of intrinsic stacking fault. Each lies 19 Å from the nearest other, and the cell was strained to cancel its mean stress, except along the line. One dislocation takes the defect.", "method": "Plane-wave PAW DFT in our DFT code, at 0 K, with no vibrations or spin–orbit coupling. Every run has a cutoff of 330 eV (the middle of its fade, and below the program's default for many elements), with our DFT code's larger frozen core for Ge, and Gaussian smearing of 0.01 eV. r²SCAN relaxed the structures, at its own lattice. The values in HSE06 and a dielectric-dependent r²SCAN hybrid (5.6% exact exchange, which is 1/ε∞ in r²SCAN) are single points on those. Each supercell's energy follows our DFT code's search for lower electronic states, magnetic ones included. The reference is a perfect supercell of 576 atoms with the same length along the line. Forces are under 0.02 eV/Å, at the k-point (¼, ¼, ¼). Charged cells have Kumagai and Oba's correction, with r²SCAN's static permittivity (a mean of 17.7), and the two cells are aligned by the potential at the atoms farthest from the cores. A charge counts only where our own test finds its carriers bound to the defect, and not spread through the cell or along a core. A carrier that only a hybrid's own relaxation would trap is missed.", "search": "At the core the learned potential PET-MAD made 96 relaxations, from unlike hollows and other places and from random leaps. At each charge of the main search another learned potential relaxed 76 starts. DFT relaxed 12 structures: the lowest of those, and at other charges its own lowest. The perfect crystal was searched likewise, with 9 in DFT.", "known_errors": "This kind of calculation missed its small check against measurements. In Si, r²SCAN binds neutral O 44% and neutral B 90% more strongly than measured, and neutral Au 53% more weakly, though measurements average over sites. A weaker check of sites, mostly against images of nitride alloys, passed with 9 of 10: in eight cases in GaN, AlN and diamond (four from one experiment) r²SCAN puts the solute on the observed side of the core, as its size alone would, and in GaN it picks the dislocation that gathers more Al, but not the one that gathers more Mg. Binding energies in other hosts, and the charge levels, are unchecked. In 15 repeats, a cell with 1.8 times the atoms changed r²SCAN's binding by 0.025 eV (3%) on average, and by up to 0.08 eV (20%) for a charged dopant in GaAs. In 5, a longer line changed it by 0.016 eV (1%) on average. In 29 random cases, two searches from different seeds, one twice as wide and neither with exchanges of atoms, gave main values within 0.05 eV in 25. For a vacancy and an interstitial in SiC they differed by 0.6 and 0.7 eV (19 and 66%). In 6 cases the energy at some charge differed by over 0.1 eV, so the other charges and the levels are less sure. On 67 bindings in 14 semiconductors, r²SCAN in VASP differed by 0.024 eV (2%) on average, and at most by 0.18 eV (43%), for Cu in InP. That leaves out five in which VASP ended in another spin state, and those in which it gave no value. In 58 tests of r²SCAN, PBEsol and RPBE on small cells, these settings gave forces within 0.5% of those at 600 eV with the default cores.", "doubts": ["Some of these results are doubtful; see the notes after them."], "charge": {"at_the_core": -1, "in_the_perfect_crystal": -1}, "binding_energy_eV": {"r²SCAN": 0.76, "HSE06": 0.74, "dielectric-dependent r²SCAN hybrid": 0.76}, "agreement": "All find attraction. They span 0.02 eV, or 3% of their mean size.", "by_charge": {"+3": {"r²SCAN at the core": "leaves holes in a band", "r²SCAN in the perfect crystal": "leaves holes in a band"}, "+1": {"r²SCAN at the core": "2 Ge at 1.95–1.96 Å, 0.0 μB, and metastable, as freeing carriers to a band gains 0.16 eV", "r²SCAN in the perfect crystal": "2 Ge at 1.90 Å, 0.0 μB, and metastable, as freeing carriers to a band gains 0.15 eV"}, "0": {"r²SCAN at the core": "leaves holes in a band", "r²SCAN in the perfect crystal": "leaves holes in a band"}, "−1": {"r²SCAN at the core": "1 Ge at 1.96 Å, 0.0 μB", "r²SCAN in the perfect crystal": "10 Ge at 2.42–2.87 Å, 0.0 μB", "binding_eV": {"r²SCAN": 0.76, "HSE06": 0.74}}}, "charge_levels": {"about": "Transitions between the charges that count, in eV above the perfect crystal's valence edge, so with no shallow, hydrogen-like ones. HSE06 has only the charges that r²SCAN makes stable in or near its gap, at the core or in the crystal. The core's are given only within the window in which the clean core stays neutral, as judged by the clean array's bands and by opening a bond to trap two carriers.", "r²SCAN": {"crystal's_gap": 0.34, "in_the_perfect_crystal": "none found", "window": [0.09, 0.23], "at_the_core": "none found", "binding_eV_with_the_Fermi_level_at_the_window's_ends": [0.76, 0.76]}, "HSE06": {"crystal's_gap": 0.77, "in_the_perfect_crystal": {"+1/−1": 0.14}, "window": [0.11, 0.61], "at_the_core": {"+1/−1": 0.15}, "binding_eV_with_the_Fermi_level_at_the_window's_ends": [0.75, 0.74]}}, "by_place": {"about": "r²SCAN's binding at each unlike place that it relaxed, with the charge −1 there and in the perfect crystal. It leaves out 2 where the defect didn't hold that charge or the other dislocation changed, which may be lower.", "columns": ["x from the core's middle (Å)", "y", "the clean site's volume (% over the crystal's)", "nearest atoms", "binding (eV)"], "rows": [[0.4, -0.2, 4.9, "1 Ge at 1.96 Å", 0.76], [0.3, 0.9, 3.9, "1 Ge at 1.89 Å", 0.69], [0.7, -1.2, 4.8, "1 Ge at 2.16 Å", 0.6]]}, "structures_in_r²SCAN": {"about": "Of the main states. Atoms are given in Å from the guest, with z along the line, and at the core y normal to {111}. The crystal's nearest neighbours are 2.46 Å apart. An interstitial's clean site is the six nearest atoms of the clean cell. A Löwdin charge depends on its basis, and suits only a comparison of the two places.", "clean_core": {"period_ang": 8.03, "in_8.03_ang_of_line": {"rings_of_3_4_5_or_7_atoms": {"5": 3}, "atoms_without_their_four_usual_neighbours": {}}, "shortest_and_longest_bonds_ang": {"Ge–Ge": [2.41, 2.57]}, "least_and_greatest_bond_angle_deg": [90, 126]}, "at_the_core": {"ang_from_the_core's_middle": 0.4, "side": "level with its middle", "clean_site's_Voronoi_volume_percent_over_the_crystal's": 4.9, "electron's_potential_energy_at_the_clean_site_over_the_far_atoms'_eV": 0.01, "nearest_atoms": "1 Ge at 1.96 Å", "host_atoms_that_moved_over_0.3_bonds": 0, "Lowdin_charge_e": -0.57, "moment_added_to_the_cell_muB": 0.0, "charge_correction_eV": 0.04, "atoms": ["F 0.00 0.00 0.00", "Ge 1.41 0.05 1.36", "Ge -2.23 0.11 -1.80", "Ge -0.32 1.12 2.74", "Ge -0.20 1.10 -2.82", "Ge 1.50 -2.40 1.17", "Ge 2.93 0.91 -0.40", "Ge 1.95 0.07 -2.51", "Ge -0.86 -3.14 0.76", "Ge -2.45 0.10 2.33", "Ge -2.08 -2.33 -1.33", "Ge -3.44 0.92 0.22", "Ge 1.55 -2.36 -2.86", "Ge -0.27 3.46 2.03", "Ge -0.23 3.45 -2.13", "Ge -2.12 -2.33 2.69", "Ge 2.69 -3.22 -0.84", "Ge -1.36 4.16 -0.03"]}, "in_the_perfect_crystal": {"nearest_atoms": "10 Ge at 2.42–2.87 Å", "host_atoms_that_moved_over_0.3_bonds": 0, "Lowdin_charge_e": -0.58, "moment_added_to_the_cell_muB": 0.0, "charge_correction_eV": 0.04, "atoms": ["F 0.00 0.00 0.00", "Ge 0.00 2.42 0.00", "Ge 1.15 -0.81 -1.98", "Ge -2.29 -0.81 0.00", "Ge 1.15 -0.81 1.98", "Ge -2.34 1.65 0.00", "Ge 1.17 1.65 -2.02", "Ge -1.17 -1.66 -2.02", "Ge 1.17 1.65 2.03", "Ge -1.17 -1.66 2.03", "Ge 2.34 -1.66 0.00"]}}, "notes_on_the_results": {"doubts": ["Our DFT code warned of gap_may_close in HSE06 and the dielectric-dependent r²SCAN hybrid."]}, "run_times": ["r²SCAN relaxation of the host alone in the dipole's cell, with a search for lower electronic states, in our DFT code (576 atoms): 397 s on 32 vCPUs (AMD EPYC).", "a search of a defect's sites and shapes, with the learned potential PET-MAD, 2 runs (576 atoms): 459 to 540 s each on 16 vCPUs (AMD EPYC).", "r²SCAN relaxation of the defect in the dipole's cell, with a search for lower electronic states, in our DFT code, 12 runs (577 atoms): 536 to 1,769 s each on 32 vCPUs (AMD EPYC, Intel Xeon).", "relaxations with a learned potential, and not DFT, 10 runs (577 atoms): 4 to 18 s each on one shared H100.", "HSE06 single point of the defect in the dipole's cell, with a search for lower electronic states, in our DFT code, 2 runs (577 atoms): 48 to 57 s each on one H200.", "HSE06 single point of the host alone in the dipole's cell, with a search for lower electronic states, in our DFT code (576 atoms): 48 s on one H200.", "r²SCAN relaxation of carriers that the clean core traps, in the dipole's cell, with a search for lower electronic states, in our DFT code, 2 runs (576 atoms): 408 to 462 s each on 32 vCPUs (AMD EPYC).", "dielectric-dependent r²SCAN hybrid single point of the defect in the dipole's cell, with a search for lower electronic states, in our DFT code (577 atoms): 74 s on one H100.", "dielectric-dependent r²SCAN hybrid single point of the host alone in the dipole's cell, with a search for lower electronic states, in our DFT code (576 atoms): 66 s on one H200.", "r²SCAN relaxation of the host alone in the perfect supercell, with a search for lower electronic states, in our DFT code (576 atoms): 359 s on 32 vCPUs (AMD EPYC).", "r²SCAN relaxation of the defect in the perfect supercell, with a search for lower electronic states, in our DFT code, 9 runs (577 atoms): 547 to 1,699 s each on 32 vCPUs (AMD EPYC, Intel Xeon).", "HSE06 single point of the defect in the perfect supercell, with a search for lower electronic states, in our DFT code, 2 runs (577 atoms): 55 s each on one H200.", "HSE06 single point of the host alone in the perfect supercell, with a search for lower electronic states, in our DFT code (576 atoms): 46 s on one H200.", "dielectric-dependent r²SCAN hybrid single point of the defect in the perfect supercell, with a search for lower electronic states, in our DFT code (577 atoms): 63 s on one H200.", "dielectric-dependent r²SCAN hybrid single point of the host alone in the perfect supercell, with a search for lower electronic states, in our DFT code (576 atoms): 62 s on one H200."]}